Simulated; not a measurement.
{"formula": "Hf2MoCo", "space_group": "P4/mmm", "property": "orbital make-up of the electronic states", "method": {"name": "r²SCAN, with Löwdin's projections of the states", "program": "our DFT code", "known_error": "In our tests on 61 crystals, our DFT code and VASP agreed within 0.05 eV on a centre and 1 point on a share nine times in ten, but another choice of orbitals often changes a share by 10 to 60% of itself, and typically moves a centre by 0.1 eV, or by 0.3 for an early metal's d and 0.7 for a metal's p."}, "notes": ["Our DFT code projects the states on free atoms' orbitals, made orthogonal by Löwdin's method, and our own script averages over energy, so counts and shares are approximate.", "A shell's centre is the mean energy of the middle 80% of its filled states, over all its element's atoms, and its marks are the means around their 10% and 90% points. Its count includes its share of the bonds, so a formally empty shell has one too.", "Energies are from the Fermi level, and states are counted down to −12 eV, or −17 for Hf 5d and Mo 4d. A shell may have gaps between its marks, so its centre is a mean and needn't be a level. Weight in a distant band can pull a mark far out, and the centre too.", "Densities of states are of both spins, and are converged to about 5%, except beside narrow peaks and in dips. Those at the Fermi level are averaged over about 0.1 eV, so beside a steep edge they take in its tail.", "The rest of the states lies in shells that aren't named, such as most elements' outer s, or in no orbital, as between the atoms. Most metals' empty p shells aren't projected on, so their neighbours' counts and shares take in part of that weight.", "These states are calculated without spin–orbit coupling, which would split Hf 5d.", "The remaining notes are on the crystal's structure and ground state.", "r²SCAN puts the magnetic metals Cr, Fe and Co too low in energy beside many of their compounds, so one that has been made can seem unstable, most of all where that element is among its competing phases.", "r²SCAN can give a metal moments that are too large, or that the real one lacks, and can choose the wrong order."], "values": {"filled_shells": {"Hf 5d": {"electrons_per_atom": 3.0, "centre_eV": -2.06, "lower_mark_eV": -3.9, "upper_mark_eV": -0.5}, "Mo 4d": {"electrons_per_atom": 5.4, "centre_eV": -1.63, "lower_mark_eV": -3.4, "upper_mark_eV": -0.4}, "Co 3d": {"electrons_per_atom": 7.8, "centre_eV": -2.13, "lower_mark_eV": -3.4, "upper_mark_eV": -1.0}}, "states_at_the_fermi_level_per_eV_per_atom": 0.76, "mean_states_per_eV_per_atom_in_ranges_from_the_fermi_level": {"−1.5 to 0 eV": 1.24, "−0.3 to 0 eV": 0.78, "0 to 0.3 eV": 0.77, "0 to 1.5 eV": 0.63}, "shares_at_the_fermi_level_percent": {"Mo 4d": 41, "Hf 5d": 33, "Co 3d": 12, "the rest": 14}, "states_at_the_fermi_level_per_eV_per_atom_of_its_element": {"Hf 5d": 0.49, "Mo 4d": 1.25, "Co 3d": 0.36}}, "structure": {"cell": {"a": 3.245, "c": 6.473}, "sites": [["Hf", "2g", 0, 0, 0.2558], ["Mo", "1c", 0.5, 0.5, 0], ["Co", "1d", 0.5, 0.5, 0.5]], "relaxed_in": "r²SCAN", "starting_structure": "a calculated one from the Alexandria database"}, "ground_state": {"method": "r²SCAN", "program": "our DFT code", "energy_above_hull_meV_per_atom": 89, "magnetic_order": "antiferromagnetic"}, "notes_on_the_results": {"notes": ["Within 1.5 eV of the Fermi level the density of states, per eV and atom and averaged over about 0.1 eV, is highest (1.75) at the lower end of that range. Within 1.5 eV of the Fermi level it is lowest (0.48) at +0.40 eV."]}, "run_times": {"this_property": ["Our DFT code, r²SCAN single point with density of states (8 atoms, 363 k-points, 2,000-point k-mesh for the density of states, spin-polarised): 41 s on 16 vCPUs (Intel Xeon)."]}}